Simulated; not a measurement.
{"formula": "Sr6PtAs2N", "space_group": "P2_1/c", "property": "Bader charges", "method": {"name": "r²SCAN+rVV10, with Bader's analysis of the density", "program": "our DFT code", "known_error": "In our tests on over 100 crystals, our DFT code's and VASP's mean charges of an element differed by 0.01 e in the median, and by about 0.3 e at most, in perchlorates, where our DFT code's match a calculation with all the electrons."}, "notes": ["A Bader charge is not an oxidation state: in a salt it's usually smaller, and in an alloy it also counts how the atoms share the space.", "Our own script averages the atoms' charges, and gives any maximum of the density on a bond between two like atoms of a non-metal or metalloid to those atoms.", "The values leave out spin–orbit coupling.", "The remaining notes are on the crystal's structure and ground state.", "r²SCAN+rVV10 can choose the wrong magnetic order, or give one to a crystal that really has none."], "caution": "The crystal's structure or ground state is in some doubt; see the notes after the results.", "values": {"mean_charges_e": {"Sr": 1.34, "Pt": -1.94, "As": -2.05, "N": -2.02}, "mean_basin_volumes_Å3": {"Sr": 21.7, "Pt": 44.4, "As": 48.3, "N": 23.1}}, "structure": {"cell": {"a": 7.193, "b": 7.907, "c": 12.512, "beta": 124.12}, "sites": [["Sr", "4e", 0.1408, 0.1737, 0.4392], ["Sr", "4e", 0.2721, 0.7083, 0.4396], ["Sr", "4e", 0.3921, 0.0457, 0.2676], ["Pt", "2a", 0, 0, 0], ["As", "4e", 0.2157, 0.0892, 0.7505], ["N", "2d", 0.5, 0, 0.5]], "relaxed_in": "r²SCAN+rVV10", "starting_structure": "a calculated one from the Alexandria database"}, "ground_state": {"method": "r²SCAN+rVV10", "program": "our DFT code", "energy_above_hull_meV_per_atom": 85, "magnetic_order": "ferromagnetic", "kind_of_order_is_decided_in_this_method": false}, "notes_on_the_results": {"notes": ["The remaining notes are on the crystal's structure and ground state.", "The magnetic order is undecided, since a rougher run with opposed spins, which are slight within the atomic spheres, ended near or below parallel spins and wasn't followed up.", "In r²SCAN+rVV10, a gap as narrow as this crystal's is often half the real one, or less."]}, "run_times": {"this_property": ["Our DFT code, r²SCAN+rVV10 single point with Bader charges (20 atoms, 72 k-points, spin-polarised): 1.9 min on 16 vCPUs (Intel Xeon)."]}}